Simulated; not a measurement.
{"formula": "SrCuIn6", "space_group": "P4/mmm", "property": "electric field gradients and quadrupole couplings", "method": {"name": "r²SCAN", "program": "dft", "known_error": "In our tests on 74 crystals, 83 quadrupole couplings of various elements lay typically 10% from the measured ones, and within 25% four times in five, though small ones can be far off."}, "notes": ["The gradients are for atoms at rest. Vzz is the tensor's principal value of largest size. A coupling is the size of eQVzz/h, for the isotope's tabulated quadrupole moment Q (Stone, IAEA, INDC(NDS)-0833, 2021). A site's number counts its element's sites in the structure's order.", "Spin–orbit coupling is left out, which can move the gradients at and beside In. In our tests it moved some heavy elements' by next to nothing, and Bi's in Bi₂Se₃ by over half.", "At Sr, In1 and In2, a coarser mesh of k-points may change the gradient by up to a quarter, or by 0.04 × 10²¹ V/m² where it is small."], "caution": "Some of these results are doubtful; see the notes after them.", "structure": {"cell": {"a": 4.788, "c": 8.993}, "sites": [["Sr", "1a", 0, 0, 0], ["Cu", "1b", 0, 0, 0.5], ["In", "2h", 0.5, 0.5, 0.1528], ["In", "4i", 0, 0.5, 0.3374]], "relaxed_in": "r²SCAN", "starting_structure": "a calculated one from the Open Quantum Materials Database"}, "values": {"sites": {"Sr": {"Vzz_1e21_V_per_m2": 1.92, "asymmetry": 0.0, "isotope": "87Sr", "quadrupole_coupling_size_MHz": 14.1, "highest_NQR_line_MHz": 2.36}, "Cu": {"Vzz_1e21_V_per_m2": 0.42, "asymmetry": 0.0, "Vzz_axis": "along c", "isotope": "63Cu", "quadrupole_coupling_size_MHz": 2.22, "highest_NQR_line_MHz": 1.11}, "In1": {"Vzz_1e21_V_per_m2": -1.37, "asymmetry": 0.0, "isotope": "115In", "quadrupole_coupling_size_MHz": 25.6, "highest_NQR_line_MHz": 4.26}, "In2": {"Vzz_1e21_V_per_m2": 6.35, "asymmetry": 0.9, "isotope": "115In", "quadrupole_coupling_size_MHz": 119, "highest_NQR_line_MHz": 18.4}}}, "ground_state": {"method": "r²SCAN", "program": "dft", "energy_above_hull_meV_per_atom": 21, "magnetic_order": "none"}, "notes_on_the_results": {"notes": ["At Cu, a coarser mesh of k-points changes the gradient by 23%.", "By Löwdin's projections, Cu's d orbitals hold 9.74 electrons, and dxy + dx²−y² − (dxz + dyz)/2 − dz² is −0.01, with z along the axis of Vzz. These counts move charge from anions to cations, so they compare only between sites with like neighbours, and to about 0.03 electron. A positive imbalance makes Vzz more positive, but uneven p orbitals, which aren't counted, often outweigh it.", "Where the asymmetry is near 1, Vzz's sign and axis say little."]}, "run_times": {"this_property": ["r²SCAN single point with electric field gradients (8 atoms, 1,960 k-points): 15 s on 16 vCPUs (AMD EPYC).", "r²SCAN single point with electric field gradients (8 atoms, 968 k-points): 28 s on 4 vCPUs (AMD EPYC).", "r²SCAN single point (8 atoms, 432 k-points): 23 s on 4 vCPUs (AMD EPYC).", "Together these used 7.4 vCPU-minutes."]}}